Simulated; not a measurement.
{"formula": "Ti8Co3Al4", "space_group": "P-4m2", "property": "magnetic ground state among collinear orders", "method": {"name": "r²SCAN", "program": "dft", "known_error": "On metals of V to Ni other than oxides and halides in our tests, it told rightly whether a magnet has a net moment or is an antiferromagnet in 82 of 96, made strong magnets' net moments 14% too large on average, and gave moments to 13 of 22 that have no magnetic order. Its competing phases and elements may have used any of our builds. Put on one zero, their energies agreed within 0.13 meV per atom in nine of ten, but about one magnetic run in fifty ended in another state."}, "notes": ["The moments are spins alone, and a site's is that within a sphere whose radius is about 0.4 of its atom's shortest bond.", "A label such as Ti1 counts that element's sites, in the structure's order.", "Moments that are too large can reverse the polarisation's sign, as they do in iron.", "r²SCAN puts the magnetic metals Cr, Fe and Co too low in energy beside many of their compounds, so one that has been made can seem unstable, most of all where that element is among its competing phases.", "In our tests r²SCAN made most magnetic metals' net moments too large, a few by over half. A weak moment can be several times too large, and even a large one may not be real."], "caution": "Some of these results are doubtful; see the notes after them.", "structure": {"cell": {"a": 4.029, "c": 14.26}, "sites": [["Ti", "2e", 0, 0, 0.25], ["Ti", "2f", 0.5, 0.5, 0.2575], ["Ti", "2g", 0, 0.5, 0.1004], ["Ti", "2g", 0, 0.5, 0.5887], ["Co", "1a", 0, 0, 0], ["Co", "1b", 0.5, 0.5, 0], ["Co", "1c", 0.5, 0.5, 0.5], ["Al", "2g", 0, 0.5, 0.3951], ["Al", "2g", 0, 0.5, 0.8926]], "relaxed_in": "r²SCAN", "starting_structure": "a calculated one from the Alexandria database"}, "values": {"magnetic_order": "ferromagnetic", "kind_of_order_is_decided_in_this_method": false, "net_moment_μB_per_formula_unit": 5.19, "magnetisation_T": 0.26, "site_moments_μB": {"Ti1": 0.58, "Ti2": 0.6, "Ti3": -0.06, "Co1": 1.21, "Co2": 1.18, "Co3": 0.04}, "spin_polarisation_at_fermi_level_percent": -7, "list_of_orders": [{"order": "parallel spins", "energy_meV_per_magnetic_atom": 0}, {"order": "spins opposed in none of the Co1–Co2 pairs at 2.85 Å, half of the Co1–Ti1 pairs at 3.56 Å and all of the Ti2–Ti2 pairs at 6.92 Å", "energy_meV_per_magnetic_atom": 5.8}, {"order": "spins opposed in none of the Co1–Co2 pairs at 2.85 Å, all of the Co1–Ti1 pairs at 3.56 Å and all of the Ti2–Ti2 pairs at 6.92 Å", "energy_meV_per_magnetic_atom": 7.1}, {"order": "spins opposed in all of the Co1–Co2 pairs at 2.85 Å, none of the Co1–Ti1 pairs at 3.56 Å and none of the Ti2–Ti2 pairs at 6.92 Å (1.0 μB on Co)", "energy_meV_per_magnetic_atom": 124}]}, "ground_state": {"method": "r²SCAN", "program": "dft", "energy_above_hull_meV_per_atom": 88}, "notes_on_the_results": {"notes": ["By their coarse meshes of k-points, the list's energies can be several meV off.", "The polarisation is averaged over about 0.1 eV, and is negative since it favours the minority spin.", "The magnetic order is undecided, since the lowest states are too close to rank with confidence. One of them has a net moment of 2.0 μB per formula unit, and the values are for another.", "This is the lowest state found from 39 collinear starts. The list's distances and energies, per magnetic atom, are from rougher runs with fewer k-points, on the structure relaxed from parallel spins. With the two compared states relaxed and with the full k-points, the best other state lies 2.2 meV per magnetic atom higher. The list leaves out further states, from +7.9 up. The atoms that count as magnetic here are 2/3 of the Co."]}}